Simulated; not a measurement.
{"formula": "RbKGeSe2S", "space_group": "C2/m", "property": "refractive index and optical absorption", "method": {"name": "r²SCAN+rVV10 by independent particles, moved to HSE06's gap, without excitons, local fields, phonons or spin–orbit coupling", "program": "dft", "known_error": "In our tests on 54 crystals with direct gaps over 1.2 eV, it missed the refractive index measured below the gap by 3% on average, while Abbe numbers were about a quarter too high, and absorption near the edge was often only half the measured."}, "notes": ["The onsets share the error of HSE06's gap. In our tests on 150 semiconductors to which it gave 1 to 4 eV, HSE06 missed the measured gap by 0.3 eV on average, and was up to about 1 eV too narrow in ionic ones.", "Coordinates of k are in the reciprocal axes of the conventional cell.", "The remaining notes are on the crystal's structure and ground state.", "The gap in r²SCAN+rVV10 is typically 20 to 30% too narrow, by our tests."], "structure": {"cell": {"a": 13.71, "b": 6.884, "c": 9.899, "beta": 127.06}, "sites": [["Rb", "4i", 0.2033, 0, 0.8239], ["K", "4i", 0.4157, 0, 0.6391], ["Ge", "4i", 0.1197, 0, 0.1859], ["Se", "4i", 0.113, 0, 0.4116], ["Se", "4i", 0.3079, 0, 0.2403], ["S", "4g", 0, 0.2454, 0]], "relaxed_in": "r²SCAN+rVV10", "starting_structure": "a calculated one from the Open Quantum Materials Database"}, "values": {"refractive_index_at_long_wavelengths": 2.03, "electronic_permittivity": 4.13, "refractive_index_at_589_nm": 2.12, "refractive_index_at_589_nm_by_polarisation": {"along b": 1.99, "at 63° from a": 2.15, "at 26° from c": 2.21}, "birefringence_at_long_wavelengths": 0.176, "birefringence_at_589_nm": 0.212, "abbe_number": 15, "onset_of_direct_absorption_at_1_per_μm_eV": 3.21, "onset_above_band_gap_eV": 0.45, "onset_of_direct_absorption_at_10_per_μm_eV": 3.8, "direct_absorption_at_589_nm_per_μm": 0, "efficiency_of_an_ideal_solar_cell_0.5_μm_thick_by_direct_absorption_percent": 2.6}, "ground_state": {"method": "r²SCAN+rVV10", "program": "dft", "energy_above_hull_meV_per_atom": 0, "magnetic_order": "none"}, "notes_on_the_results": {"notes": ["Every transition is moved up by 0.69 eV, which makes the least direct gap 2.83 eV, as in HSE06. The band gap in HSE06 is 2.76 eV, and without phonons nothing is absorbed between the two.", "The transition across r²SCAN+rVV10's least direct gap, at the zone-boundary point k = (1, 0, −0.5), is weak: its Kane energy 2|p|²/m is 0.01 eV, as a mean over polarisations. The first transition at that point whose mean Kane energy is 1 eV or more lies 1.59 eV higher.", "Direct absorption that is under 1 per μm, but can still matter in a thick piece, begins at the least direct gap of 2.83 eV.", "Some polarisation reaches 1 per μm at 3.09 eV, and at 3.38 eV all of them do, a spread of 0.28 eV. The first polarisation lies along b and the last nearly perpendicular to the bc plane, 90° apart. In between, the strongest absorption falls back to 1.8 per μm, at 3.25 eV.", "Up to 10 eV, the mean ε₂, smoothed by 0.1 eV, has peaks of 4.0 at 4.8 eV, 5.9 at 6.4 eV and 8.3 at 7.2 eV.", "Sunlight (AM1.5G) offers 3.4 mA/cm² above the band gap of 2.76 eV, of which a film 500 nm thick on a mirror, with no reflection at its front, absorbs 1.2 by direct transitions. With only the radiative loss of a perfect absorber with that gap, a film's efficiency would be 2.6%."]}, "run_times": {"this_property": ["HSE06 single point with band energies (12 atoms, 30 k-points, bands at 4 k-points): 33 s on 16 vCPUs (Intel Xeon).", "r²SCAN+rVV10 single point with independent-particle optics (12 atoms, 48 k-points, 136 bands, k·p interpolation between the k-points): 84 s on 4 vCPUs (Intel Xeon).", "r²SCAN+rVV10 single point with independent-particle optics (12 atoms, 48 k-points, 1 k-point for the optics, 24 empty bands): 42 s on 4 vCPUs (Intel Xeon).", "Together these used 17 vCPU-minutes."]}}